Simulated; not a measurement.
{"formula": "NbCrIr6", "space_group": "P-6m2", "property": "Mössbauer parameters", "of": {"nucleus": "193Ir"}, "method": {"name": "r²SCAN", "program": "dft", "known_error": "These runs use the DFT code's usual PAW data, as the ground state did."}, "notes": ["The hyperfine field rests on the calculated magnetic order, leaves out its orbital and dipolar parts, which can be as large, and isn't given as a value. It has hardly been tested at this nucleus, and may be several times off.", "Spin–orbit coupling is left out, which can move the gradients at and beside Ir. In our tests it moved some heavy elements' by next to nothing, and Bi's in Bi₂Se₃ by over half.", "The gradients are those of the magnetic state, whose order, uneven filling of the orbitals or slight distortion can give a site a gradient or an asymmetry that the structure's symmetry forbids.", "Where the asymmetry is near 1, the signs and Vzz's axis say little.", "The remaining notes are on the crystal's structure and ground state.", "r²SCAN puts the magnetic metals Cr, Fe and Co too low in energy beside many of their compounds, so one that has been made can seem unstable, most of all where that element is among its competing phases.", "r²SCAN can give a metal moments that are too large, or that the real one lacks, and can choose the wrong order."], "caution": "Some of these results are doubtful; see the notes after them.", "values": {"sites": {"Ir1": {"isomer_shift_mm_per_s": 0.62, "quadrupole_splitting_mm_per_s": -0.51, "Vzz_1e21_V_per_m2": -3.07, "asymmetry": 0.68, "Vzz_axis": "along c", "contact_hyperfine_field_T": null}, "Ir2": {"isomer_shift_mm_per_s": 0.52, "quadrupole_splitting_mm_per_s": 1.24, "Vzz_1e21_V_per_m2": 6.98, "asymmetry": 0.98, "contact_hyperfine_field_T": null}}, "mean_isomer_shift_mm_per_s": 0.57}, "structure": {"cell": {"a": 5.494, "c": 4.387}, "sites": [["Nb", "1a", 0, 0, 0], ["Cr", "1d", "1/3", "2/3", 0.5], ["Ir", "3j", 0.4971, 0.5029, 0], ["Ir", "3k", 0.8297, 0.1703, 0.5]], "relaxed_in": "r²SCAN", "starting_structure": "a calculated one from the Open Quantum Materials Database"}, "ground_state": {"method": "r²SCAN", "program": "dft", "energy_above_hull_meV_per_atom": 51, "magnetic_order": "antiferromagnetic"}, "notes_on_the_results": {"notes": ["The parameters are for atoms at rest. Velocities are for the γ ray of 73 keV. The splitting has the sign of eQVzz, for the ground level's tabulated quadrupole moment Q of +751 mb (Stone, IAEA, INDC(NDS)-0833, 2021). A site's number counts its element's sites in the structure's order.", "At Ir1, a coarser mesh of k-points changes the quadrupole splitting by 0.04 mm/s.", "At Ir1 the calculation gives a contact hyperfine field of zero.", "At Ir2, a coarser mesh of k-points changes the quadrupole splitting by 0.08 mm/s.", "At Ir2 the asymmetry is so near 1 that the quadrupole splitting and Vzz have no sign.", "At Ir2 the calculation gives a contact hyperfine field of size 17.8 T.", "By Löwdin's projections in the DFT code, Ir1's d orbitals hold 7.88 electrons, and dxy + dx²−y² − (dxz + dyz)/2 − dz² is 0.00, with z along the axis of Vzz; Ir2's d orbitals hold 7.87 electrons, and dxy + dx²−y² − (dxz + dyz)/2 − dz² is +0.02, with z along the axis of Vzz. These counts move charge from anions to cations, so they compare only between sites with like neighbours, and to about 0.03 electron. A positive imbalance makes Vzz more positive, but uneven p orbitals, which aren't counted, often outweigh it.", "The isomer shift is against Ir metal, from the density at the nucleus by a straight line that is fitted to the measured shifts of 7 sites. So few sites make the known error itself unsure, and five of them are complex ions, which we calculated in salts of our own choice."]}, "run_times": {"this_property": ["r²SCAN single point with electric field gradients (16 atoms, 1,152 k-points, spin-polarised): 2.1 min on 16 vCPUs (Intel Xeon).", "r²SCAN single point with electric field gradients on a coarser k-mesh as a check (16 atoms, 486 k-points, spin-polarised): 2.8 min on 4 vCPUs (Intel Xeon).", "r²SCAN single point (16 atoms, 486 k-points, spin-polarised): 39 s on 16 vCPUs (AMD EPYC).", "Together these used 55 vCPU-minutes."]}}